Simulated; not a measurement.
{"formula": "Zr6RhAu5", "space_group": "C2/m", "property": "relaxed structure and formation energy", "method": {"name": "r²SCAN", "program": "our DFT code", "known_error": "On alloys and other crystals with few anions or none in our tests, it missed measured formation enthalpies by 0.05 eV per atom and volumes by 1.5% on average. Its competing phases and elements may have used any of our builds. Put on one zero, their energies agreed within 0.13 meV per atom in nine of ten, but about one magnetic run in fifty ended in another state."}, "notes": ["The values with spin–orbit coupling rest on a further run, with no atom moved and the spins started along c. All the others leave it out. In our tests on six compounds, our DFT code and VASP differed by 0.01 eV per atom on average in the coupling's effect on the formation energy.", "The hull is built from a list of measured and predicted phases of these elements, in the same method. Most of those were relaxed by a learned potential and then loosely by DFT, which in a few left the potential's cell as it was.", "In our tests the cohesive energies of 22 transition metals missed by 0.4 eV per atom on average, and a compound carries its elements' errors in proportion.", "The states at the Fermi level are averaged over about 0.1 eV.", "A label such as Zr1 counts that element's sites, in the structure's order.", "The formation energy is relative to ω-Zr (lower in r²SCAN than its usual form), fcc Rh and fcc Au.", "Our list of phases has no other structure of this formula, so none was compared."], "caution": "Some of these results are doubtful; see the notes after them.", "values": {"formation_energy_eV_per_atom": -0.568, "energy_above_hull_meV_per_atom": 77, "cohesive_energy_eV_per_atom": 5.29, "band_gap_eV": 0.0, "states_at_fermi_level_per_eV_per_atom": 0.59, "unenhanced_sommerfeld_coefficient_mJ_per_K2_per_mol_of_atoms": 1.39, "density_g_per_cm3": 11.68, "volume_Å3_per_atom": 19.37, "magnetic_order": "antiferromagnetic", "kind_of_order_is_decided_in_this_method": true, "net_moment_μB_per_formula_unit": 0.0, "formation_energy_with_spin_orbit_eV_per_atom": -0.602, "band_gap_with_spin_orbit_eV": 0.0, "states_at_fermi_level_with_spin_orbit_per_eV_per_atom": 0.57, "dimensions_of_bonding": 3, "is_polar": false, "nearest_neighbours_Å": {"Zr–Rh": 2.82, "Zr–Au": 2.87}, "neighbours": {"Zr1": "6 Au (2 at 2.96, 2 at 2.98 and 2 at 3.02 Å), 2 Rh at 2.99 Å and 4 Zr (2 at 3.04, 1 at 3.19 and 1 at 3.32 Å)", "Zr2": "1 Rh at 2.82 Å, 7 Au at 2.87 to 3.13 Å and 4 Zr at 3.04 to 3.35 Å", "Rh": "8 Zr (4 at 2.82 and 4 at 2.99 Å) and 4 Au (2 at 3.06 and 2 at 3.25 Å) [cuboctahedron]", "Au1": "8 Zr (4 at 2.87 and 4 at 3.02 Å), 2 Au at 3.05 Å and 2 Rh at 3.25 Å [cuboctahedron]", "Au2": "8 Zr at 2.88 to 3.09 Å, 3 Au (1 at 2.99 and 2 at 3.25 Å) and 1 Rh at 3.06 Å [anticuboctahedron]", "Au3": "8 Zr (4 at 2.92, 2 at 2.98 and 2 at 3.13 Å) and 4 Au (1 at 2.99, 1 at 3.05 and 2 at 3.25 Å) [anticuboctahedron]"}, "lowest_mixture_of_other_formulas": [{"formula": "ZrAu", "space_group": "P4/nmm", "share_of_atoms": 0.778, "formation_energy_eV_per_atom": -0.599, "structure_is_by_analogy": true}, {"formula": "Zr4Rh3Au", "space_group": "Imm2", "share_of_atoms": 0.222, "formation_energy_eV_per_atom": -0.806, "structure_is_by_analogy": true}], "energy_above_that_mixture_meV_per_atom": 77}, "structure": {"cell": {"a": 14.618, "b": 6.508, "c": 5.049, "beta": 104.53}, "sites": [["Zr", "4g", 0, 0.2452, 0], ["Zr", "8j", 0.1608, 0.2441, 0.7179], ["Rh", "2c", 0, 0, 0.5], ["Au", "2d", 0, 0.5, 0.5], ["Au", "4i", 0.1703, 0, 0.2489], ["Au", "4i", 0.3306, 0, 0.7504]], "relaxed_in": "r²SCAN", "before_relaxation": {"source": "a calculated one from the Alexandria database", "space_group": "Immm", "cell": {"a": 4.836, "b": 6.733, "c": 14.668}, "sites": [["Zr", "4g", 0, 0.2386, 0], ["Zr", "8l", 0, 0.2598, 0.3441], ["Rh", "2b", 0, 0.5, 0.5], ["Au", "2c", 0.5, 0.5, 0], ["Au", "4i", 0, 0, 0.1855], ["Au", "4j", 0.5, 0, 0.3274]]}}, "notes_on_the_results": {"notes": ["DFT reaches this structure both by itself and after a learned potential has taken the relaxation's first steps. No distortion of lower symmetry was looked for, except any that an order of spins or orbitals brings, so the crystal may be unstable against one.", "The crystal's relaxation began in space group Immm with 12 atoms in the primitive cell, and didn't keep that symmetry.", "DFT often gives a metal weak moments that the real one lacks, so this one's may not be real.", "Against the structure on which the magnetic orders were first compared, the lowest one's relaxation strains the crystal by up to 5.0% and shifts atoms by up to 0.40 Å."]}, "run_times": {"relaxation_and_ground_state": ["The learned potential PET-MAD, first guess at the structure, which DFT may not use (12 atoms): 18 s on 4 vCPUs (AMD EPYC).", "Our DFT code, r²SCAN single point, 19 runs (12 atoms): from 5 s (135 k-points, light settings) to 2.4 min (144 k-points, spin-polarised, light settings) on 4 vCPUs, summing to 12 min.", "Our DFT code, r²SCAN single point, 19 runs: from 17 s (12 atoms, 480 k-points) to 4.8 min (24 atoms, 240 k-points, spin-polarised) on 16 vCPUs, summing to 23 min.", "Our DFT code, r²SCAN relaxation, 12 runs: from 8 s (12 atoms, 160 k-points, 5 steps) to 5.8 min (24 atoms, 100 k-points, spin-polarised, 10 steps) on 16 vCPUs, summing to 23 min.", "Our DFT code, r²SCAN relaxation (12 atoms, 64 k-points, 4 steps): 26 s on 4 vCPUs (Intel Xeon).", "Our DFT code, r²SCAN single point with band energies (24 atoms, 200 k-points, bands at 139 k-points, spin-polarised): 93 s on 16 vCPUs (AMD EPYC).", "Our DFT code, r²SCAN single point with density of states (24 atoms, 45 k-points, 360-point k-mesh for the density of states, spin-polarised): 1.8 min on 16 vCPUs (Intel Xeon).", "Our DFT code, r²SCAN+SOC single point with density of states (24 atoms, 45 k-points, 360-point k-mesh for the density of states): 4.3 min on 16 vCPUs (Intel Xeon).", "Together these used 15 vCPU-hours."]}}